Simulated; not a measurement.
{"series": "Loss of NMe2 from M(NMe2)3 as a radical, in the gas", "what_changes": "the central atom, M", "about": "These values are gathered from the members' own records, and the series may have further members that aren't given here. A pair of members is compared in the methods that have both. The methods disagree on it if two put it in opposite orders, each by more than any stated margin, and it's otherwise too close to tell if one is within that margin. Signs are counted likewise. A percentage is null where the mean size is within the margin. Agreement between methods doesn't show that they're right.", "quantities": [{"quantity": "the reaction's enthalpy at 298 K, in kJ/mol", "methods_and_checks": [{"for": ["Sc(NMe2)3", "Y(NMe2)3", "La(NMe2)3", "Lu(NMe2)3", "Ti(NMe2)3", "Zr(NMe2)3", "Hf(NMe2)3", "Ta(NMe2)3"], "about": "Single points, in Gaussian bases, on PBE0-D3(BJ) structures, with shared vibrational and spin–orbit terms. CCSD(T) is in a triple-zeta basis, with MP2's correction to quadruple zeta. A member may never have been made. The check that follows covers only the members that are marked as within it. On 30 measured transition metals' bond enthalpies (nearly all to F, Cl or methyl, and none of them to Zr or Hf), ωB97M-V is off by a mean of 18 kJ/mol (4.8%), and passes the marks that were set beforehand."}, {"for": ["Al(NMe2)3", "Ga(NMe2)3", "In(NMe2)3", "Si(NMe2)3", "Ge(NMe2)3", "Sn(NMe2)3", "Pb(NMe2)3", "P(NMe2)3", "As(NMe2)3", "Sb(NMe2)3", "Bi(NMe2)3"], "about": "Single points, in Gaussian bases, on PBE0-D3(BJ) structures, with shared vibrational and spin–orbit terms. CCSD(T) is in a triple-zeta basis, with MP2's correction to quadruple zeta. A member may never have been made. The check that follows covers only the members that are marked as within it. On 36 measured main-group bond enthalpies (nearly all to H, halogens or alkyls, and none of them to Ga or In), ωB97M-V is off by a mean of 10 kJ/mol (3.1%), and passes the marks that were set beforehand."}], "members": [{"member": "Sc(NMe2)3", "ωB97M-V": 365.5, "PBE0-D3(BJ)": 346.4, "r²SCAN-D4": 339.1, "ωB97M(2)": 360.5, "CCSD(T)": 375.5}, {"member": "Y(NMe2)3", "ωB97M-V": 347.8, "PBE0-D3(BJ)": 326.7, "r²SCAN-D4": 317.1, "ωB97M(2)": 338.2, "CCSD(T)": 347.4}, {"member": "La(NMe2)3", "ωB97M-V": 336.9, "PBE0-D3(BJ)": 318.7, "r²SCAN-D4": 308.7, "ωB97M(2)": 326.5, "CCSD(T)": 330.6}, {"member": "Lu(NMe2)3", "ωB97M-V": 341.0, "PBE0-D3(BJ)": 318.2, "r²SCAN-D4": 312.6, "ωB97M(2)": 330.5, "CCSD(T)": 340.9}, {"member": "Ti(NMe2)3", "ωB97M-V": 346.0, "PBE0-D3(BJ)": 333.1, "r²SCAN-D4": 330.2, "ωB97M(2)": 357.2, "CCSD(T)": 368.3}, {"member": "Zr(NMe2)3", "note": "In ωB97M-V, Zr(NMe2)2 is a mixture of spins (⟨S²⟩ is 0.50, against 0.00 for a pure singlet), and its energy isn't corrected for that. The methods disagree on the spin of Zr(NMe2)2: the triplet is lower in r²SCAN-D4. Every value is for the singlet.", "ωB97M-V": 373.7, "PBE0-D3(BJ)": 370.0, "r²SCAN-D4": 360.2, "ωB97M(2)": 385.2, "CCSD(T)": 377.3}, {"member": "Hf(NMe2)3", "ωB97M-V": 347.0, "PBE0-D3(BJ)": 356.1, "r²SCAN-D4": 358.3, "ωB97M(2)": 358.8, "CCSD(T)": 352.0}, {"member": "Ta(NMe2)3", "ωB97M-V": 354.6, "PBE0-D3(BJ)": 349.7, "r²SCAN-D4": 340.5, "ωB97M(2)": 370.6, "CCSD(T)": 367.8}, {"member": "Al(NMe2)3", "ωB97M-V": 397.7, "PBE0-D3(BJ)": 364.9, "r²SCAN-D4": 353.9, "ωB97M(2)": 390.4, "CCSD(T)": 390.0}, {"member": "Ga(NMe2)3", "ωB97M-V": 309.8, "PBE0-D3(BJ)": 293.3, "r²SCAN-D4": 276.2, "ωB97M(2)": 317.2, "CCSD(T)": 320.3}, {"member": "In(NMe2)3", "note": "The DFT code warned of In(NMe2)2 in CCSD(T) (large singles), so that method's value is less sure.", "ωB97M-V": 232.4, "PBE0-D3(BJ)": 206.3, "r²SCAN-D4": 180.1, "ωB97M(2)": 237.4, "CCSD(T)": 234.0}, {"member": "Si(NMe2)3", "ωB97M-V": 182.8, "PBE0-D3(BJ)": 198.3, "r²SCAN-D4": 196.4, "ωB97M(2)": 189.7, "CCSD(T)": 192.0}, {"member": "Ge(NMe2)3", "ωB97M-V": 98.2, "PBE0-D3(BJ)": 104.1, "r²SCAN-D4": 103.0, "ωB97M(2)": 103.8, "CCSD(T)": 100.3}, {"member": "Sn(NMe2)3", "ωB97M-V": 77.8, "PBE0-D3(BJ)": 82.8, "r²SCAN-D4": 87.0, "ωB97M(2)": 80.4, "CCSD(T)": 78.2}, {"member": "Pb(NMe2)3", "note": "The DFT code warned of Pb(NMe2)3 in CCSD(T) (other roots, reference not lowest), so that method's value is less sure.", "ωB97M-V": 51.2, "PBE0-D3(BJ)": 63.9, "r²SCAN-D4": 75.6, "ωB97M(2)": 55.9, "CCSD(T)": 61.8}, {"member": "P(NMe2)3", "ωB97M-V": 292.7, "PBE0-D3(BJ)": 274.0, "r²SCAN-D4": 256.3, "ωB97M(2)": 297.7, "CCSD(T)": 293.7}, {"member": "As(NMe2)3", "ωB97M-V": 239.6, "PBE0-D3(BJ)": 228.0, "r²SCAN-D4": 212.7, "ωB97M(2)": 250.0, "CCSD(T)": 246.2}, {"member": "Sb(NMe2)3", "ωB97M-V": 230.6, "PBE0-D3(BJ)": 219.1, "r²SCAN-D4": 205.8, "ωB97M(2)": 240.2, "CCSD(T)": 237.7}, {"member": "Bi(NMe2)3", "ωB97M-V": 186.3, "PBE0-D3(BJ)": 179.0, "r²SCAN-D4": 167.9, "ωB97M(2)": 197.2, "CCSD(T)": 196.6}], "agreement": {"margin": 4.0, "all methods": {"on_each_member's_sign": {"agree": 19, "disagree": 0}, "on_each_pair's_order": {"agree": 155, "disagree": 8, "too_close_to_tell": 8}}, "PBE0-D3(BJ) against ωB97M-V": {"on_each_member's_sign": {"agree": 19, "disagree": 0}, "on_each_pair's_order": {"agree": 161, "disagree": 3, "too_close_to_tell": 7}, "mean_difference": -9.42, "mean_absolute_difference_as_percent_of_the_mean_size": 5.4, "mean_absolute_difference_in_changes_between_members_as_percent_of_their_mean_size": 13.4}, "r²SCAN-D4 against ωB97M-V": {"on_each_member's_sign": {"agree": 19, "disagree": 0}, "on_each_pair's_order": {"agree": 158, "disagree": 5, "too_close_to_tell": 8}, "mean_difference": -17.4, "mean_absolute_difference_as_percent_of_the_mean_size": 8.9, "mean_absolute_difference_in_changes_between_members_as_percent_of_their_mean_size": 20.0}, "ωB97M(2) against ωB97M-V": {"on_each_member's_sign": {"agree": 19, "disagree": 0}, "on_each_pair's_order": {"agree": 162, "disagree": 1, "too_close_to_tell": 8}, "mean_difference": 3.99, "mean_absolute_difference_as_percent_of_the_mean_size": 3.2, "mean_absolute_difference_in_changes_between_members_as_percent_of_their_mean_size": 7.9}, "CCSD(T) against ωB97M-V": {"on_each_member's_sign": {"agree": 19, "disagree": 0}, "on_each_pair's_order": {"agree": 164, "disagree": 0, "too_close_to_tell": 7}, "mean_difference": 5.21, "mean_absolute_difference_as_percent_of_the_mean_size": 2.5, "mean_absolute_difference_in_changes_between_members_as_percent_of_their_mean_size": 6.7}}}, {"quantity": "the length of the bond that breaks, in Å", "methods_and_checks": ["Relaxed in PBE0-D3(BJ), in the DFT code. On 33 measured gas-phase bond lengths, PBE0-D3(BJ) is off by a mean of 0.009 Å (0.5%), and passes the marks that were set beforehand."], "members": [{"member": "Sc(NMe2)3", "PBE0-D3(BJ)": 2.004}, {"member": "Y(NMe2)3", "PBE0-D3(BJ)": 2.154}, {"member": "La(NMe2)3", "PBE0-D3(BJ)": 2.275}, {"member": "Lu(NMe2)3", "PBE0-D3(BJ)": 2.115}, {"member": "Ti(NMe2)3", "PBE0-D3(BJ)": 1.913}, {"member": "Zr(NMe2)3", "PBE0-D3(BJ)": 2.038}, {"member": "Hf(NMe2)3", "PBE0-D3(BJ)": 2.024}, {"member": "Ta(NMe2)3", "PBE0-D3(BJ)": 1.946}, {"member": "Al(NMe2)3", "PBE0-D3(BJ)": 1.777}, {"member": "Ga(NMe2)3", "PBE0-D3(BJ)": 1.816}, {"member": "In(NMe2)3", "PBE0-D3(BJ)": 2.021}, {"member": "Si(NMe2)3", "PBE0-D3(BJ)": 1.728}, {"member": "Ge(NMe2)3", "PBE0-D3(BJ)": 1.858}, {"member": "Sn(NMe2)3", "PBE0-D3(BJ)": 2.069}, {"member": "Pb(NMe2)3", "PBE0-D3(BJ)": 2.288}, {"member": "P(NMe2)3", "PBE0-D3(BJ)": 1.734}, {"member": "As(NMe2)3", "PBE0-D3(BJ)": 1.865}, {"member": "Sb(NMe2)3", "PBE0-D3(BJ)": 2.039}, {"member": "Bi(NMe2)3", "PBE0-D3(BJ)": 2.137}]}]}